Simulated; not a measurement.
{"formula": "La2RuIr3P4", "space_group": "P-4m2", "property": "surface energy and work function", "of": {"face": "(1 0 0)", "terminations": ["LaRuIrP2, with LaIr2P2 at 2.11 Å beneath it as cut", "LaIr2P2, with LaRuIrP2 at 2.11 Å beneath it as cut"]}, "method": {"name": "r²SCAN on a slab", "program": "dft", "known_error": "In our r²SCAN tests, work functions were 0.2 eV too low on average and up to 0.7 (37 faces of 16 crystals), and five elements' mean surface energies within 21% of measurement; compounds' are untested."}, "notes": ["The surface stress is rough: in our test on one face of a metal, it went from 0.8 to 1.9 N/m with the mesh and the thickness.", "The cut breaks 14.9 La–P (3.11 to 3.23 Å), 12.4 La–Ir (3.22 to 3.26 Å), 7.4 Ir–P (2.36 to 2.45 Å), 5.0 Ru–Ir (2.98 Å), 2.5 La–Ru (3.26 Å) and 2.5 Ru–P (2.45 Å) bonds per nm², for the two new faces together.", "The slab's two sides differ, so its energy and stress are their means, and any pair of numbers is in the order of the terminations.", "The slab is bare and stoichiometric. A learned potential (PET-OMat) chose its cut and starting positions, from which r²SCAN relaxed it, with its middle held. A reconstruction may have been missed, and no other thickness was tried.", "The values leave out spin–orbit coupling."], "values": {"mean_surface_energy_J_per_m2": 1.28, "work_function_eV": [3.89, 3.95], "mean_tensile_surface_stress_averaged_over_directions_N_per_m": 2.7, "outer_atoms_move_out_from_slab_middle_A": [{"La": 0.02, "Ru": -0.37, "Ir": 0.04, "P": {"least": -0.05, "greatest": 0.23}}, {"La": 0.03, "Ir": {"least": -0.37, "greatest": 0.03}, "P": {"least": -0.03, "greatest": 0.23}}]}, "structure": {"cell": {"a": 4.215, "c": 9.563}, "sites": [["La", "2g", 0, 0.5, 0.2603], ["Ru", "1a", 0, 0, 0], ["Ir", "1b", 0.5, 0.5, 0], ["Ir", "2g", 0, 0.5, 0.6111], ["P", "1c", 0.5, 0.5, 0.5], ["P", "1d", 0, 0, 0.5], ["P", "2g", 0, 0.5, 0.8692]], "relaxed_in": "r²SCAN", "starting_structure": "a calculated one from the Alexandria database", "slab": {"atoms": 30, "thickness_A": 12.6, "surface_cell": {"a": 4.22, "b": 9.56, "gamma": 90.0}}}, "ground_state": {"method": "r²SCAN", "program": "dft", "energy_above_hull_meV_per_atom": 0, "magnetic_order": "none"}, "run_times": {"this_property": ["The learned potential PET-OMat, first guess at the structure, which DFT may not use (10 atoms): 9 s on 4 vCPUs (AMD EPYC).", "The learned potential PET-OMat, screening and relaxations of candidate slabs, 3 runs (at most 112 atoms): from 27 s (1 face) to 2.7 min (13 faces) on 16 vCPUs (Intel Xeon), summing to 3.8 min.", "r²SCAN relaxation in a fixed cell, 4 runs (cell with vacuum): from 32 s (20 atoms, 81 k-points, 5 steps) to 92 s (50 atoms, 28 k-points, 6 steps) on 16 vCPUs (AMD EPYC), summing to 4.0 min.", "r²SCAN single point, 8 runs: from 13 s (10 atoms, 1,183 k-points) to 90 s (10 atoms, 1,300 k-points) on 16 vCPUs, summing to 6.2 min.", "Together these used 3.7 vCPU-hours.", "These runs were for 4 cuts of its faces together."]}}